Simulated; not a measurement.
{"formula": "BaZn3Sn4O12", "space_group": "Im-3", "property": "point defect", "of": {"defect": "Sb on Sn's site"}, "method": {"name": "HSE06 supercell at one k-point, with the atoms held where r²SCAN left them after a search in PBEsol, and corrected for its size", "program": "VASP 6.6.1, with our DFT code for the band gap and the permittivities, and pydefect 0.10.1 for the correction"}, "notes": ["Charges from +1 to −1 were calculated, in a supercell of 80 atoms whose images lie 11.0 Å apart. There, at one mean-value k-point, away from Γ, VASP relaxed nine defect structures with PBEsol, and then, with r²SCAN, the best at each charge that the defect held. A relaxation stops, often at its first step in the second functional, once it is predicted to gain under 4 meV more in the first or 8 meV in the second, and that gain is counted. One that runs out of steps may have up to 50 meV left. The size correction (after Kumagai and Oba) uses a static permittivity of 22.", "Only the nearest neighbours are listed, so longer bonds may be left out.", "The remaining notes are on the crystal's structure and ground state.", "The gap of an oxide of Zn, Cd, In or tetravalent Sn in r²SCAN is often half the real one."], "caution": "Some of these results are doubtful; see the notes after them.", "values": {"host_band_gap_eV": 2.95, "stable_charges": [1, 0], "transition_levels": [{"charges": "+1/0", "above_valence_band_eV": 2.95, "below_conduction_band_eV": 0.0, "kind": "shallow donor"}]}, "structure": {"cell": {"a": 7.794}, "sites": [["Ba", "2a", 0, 0, 0], ["Zn", "6b", 0, 0.5, 0.5], ["Sn", "8c", 0.25, 0.25, 0.25], ["O", "24g", 0, 0.1814, 0.3104]], "relaxed_in": "r²SCAN", "starting_structure": "a calculated one from the Alexandria database"}, "ground_state": {"method": "r²SCAN", "program": "our DFT code", "energy_above_hull_meV_per_atom": 79, "magnetic_order": "none"}, "notes_on_the_results": {"notes": ["VASP then ran HSE06 on two of the defect's structures and on the perfect cell, with the atoms held. Those are the states that were stable in r²SCAN or might become so, and the hybrid hasn't tested any other charge. The valence-band top is the perfect cell's highest level, moved by r²SCAN's step from its k-point to the true top, and the gap of 3.0 eV is HSE06's by our DFT code. These values leave out spin–orbit coupling, which hardly changes the ground state's gap.", "As the Fermi level rises through the gap, the defect's charge goes from +1 to 0. (+1/0) is shallow: no deeper state of its electron was found, and a hydrogen-like model with a calculated band mass of 0.24 free-electron masses binds it by under 0.01 eV. No negative state was found to be stable in the gap.", "Counting from the valence-band top, the study from r²SCAN's energies, in the same gap, has (+1/0) shallow, under 0.01 eV from the conduction-band bottom by a hydrogen-like model.", "At a charge of +1, it has 6 O at 2.01 Å, where Sn had 6 O at 2.07 Å.", "In HSE06 some of the charge is in a band at a charge of 0, so that state is left out.", "At a charge of −1 the extra electrons spread widely from each of the search's usual starting structures that settled in PBEsol, whose conduction band lies too low. So three distorted starting structures were relaxed again at a k-point where that band lies 0.82 eV higher. The lowest structure that kept those electrons localised was relaxed in r²SCAN at the usual k-point, but gave no such state there. A DX centre isn't ruled out.", "These further numbers aren't settled. A state at a charge of 0 isn't counted, since some of the charge is in a band. If it is counted, then by HSE06's own states, at +1 and 0, (+1/0) lies 0.59 eV inside the conduction band. The energy of so spread an electron depends on the cell. At its one k-point, the perfect crystal's lowest empty level lies 0.94 eV above the conduction-band bottom, and the electron gains up to 0.14 eV by exchange with itself.", "A shallow level's depth isn't the hybrid's own, since the model takes its mass and permittivity from the study in r²SCAN. HSE06 often makes so wide a gap too narrow, by a few tenths of an eV or, in the widest, by over 2 eV, so levels may lie further from one edge or both than is given, and one just inside the true gap may be missed."], "on_the_method": {"known_error": "Twenty donors' levels were 0.13 eV from measured ones on average, but the eight deeper than 0.1 eV were 0.3 off and the worst 1.2."}}, "run_times": {"this_property": ["Our DFT code, r²SCAN single point (20 atoms, 32 k-points): 7 s on 4 vCPUs (Intel Xeon).", "Our DFT code, HSE06 single point with band energies (20 atoms, 32 k-points, bands at 1 k-point): 53 s on 16 vCPUs (Intel Xeon).", "Our DFT code, r²SCAN single point with band energies (20 atoms, 5×5×5 k-mesh, bands at 4 k-points): 11 s on 4 vCPUs (Intel Xeon).", "Our DFT code, r²SCAN DFPT Γ-point phonons, permittivity and Born charges with their ground state (20 atoms, 4×4×4 k-mesh, further k-points of its own for the field's response): 71 s on 16 vCPUs (Intel Xeon).", "Our DFT code, r²SCAN DFPT Γ-point phonons with their ground state (20 atoms, 256 k-points): 1.7 min on 16 vCPUs (Intel Xeon).", "pydefect, finite-size charge corrections, 11 runs: 1 to 3 s each on 4 vCPUs, summing to 28 s.", "Its runs, timed or not, include those on the perfect crystal, and the semilocal search for the defect's structures."]}}